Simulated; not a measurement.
{"formula": "K3GdF6", "space_group": "P2_1/c", "property": "the optical frequencies, with the atoms that move in each", "method": {"name": "lattice dynamics at Γ, starting from the crystal as relaxed in AM05", "program": "VASP 6.6.1", "run_in": "AM05", "as_run": ["VASP calculated the vibrations at Γ from displacements in AM05, for the relaxed crystal, in its magnetic order."], "in_general": "The harmonic frequencies at the zone centre of the primitive cell are calculated in the ground state's own method and magnetic order, for a metal or an insulator. They leave out the longitudinal shift, anharmonicity and the rest of the zone, so they can't show that a crystal is stable. Against 15 or more crystals' measurements, r²SCAN's and HSE06's highest frequency was typically 2 or 3% off, more if soft. Our DFT code gives the force constants, or VASP the forces on displaced atoms, from which our own scripts take them. The scripts impose the crystal's symmetry and the acoustic sum rule, and find the modes."}, "notes": ["VASP calculated the vibrations at Γ from displacements in AM05, for the relaxed crystal, in its magnetic order."], "caution": "Some of these results are doubtful; see the notes after them.", "values": {"lowest_optical_vibration_at_Γ_in_cm⁻¹": 7, "highest_vibration_at_Γ_without_the_longitudinal_shift_in_cm⁻¹": 445}, "structure": {"cell": {"a": 6.396, "b": 6.63, "c": 11.111, "beta": 124.28}, "sites": [["K", "2a", 0, 0, 0], ["K", "4e", 0.2234, 0.0496, 0.7412], ["Gd", "2d", 0.5, 0, 0.5], ["F", "4e", 0.1693, 0.1799, 0.4497], ["F", "4e", 0.2474, 0.7319, 0.4205], ["F", "4e", 0.3976, 0.0674, 0.2772]], "relaxed_in": "AM05", "starting_structure": "a calculated one from the Materials Project"}, "notes_on_the_results": {"notes": ["Optical vibrations at Γ in cm⁻¹, each with the element that has the largest share of its kinetic energy: 7 (59% F), 25 (63% F), 26 (50% F), 49 (82% F), 63 (80% F), 64 (53% Gd), 65 (47% Gd), 70 (72% K), 84 (65% F), 84 (66% K), 89 (64% F), 89 (81% K), 93 (49% K), 94 (93% K), 97 (80% F), 98 (70% K), 102 (83% K), 109 (48% F), 113 (87% K), 119 (76% F), 121 (52% K), 128 (57% K), 130 (74% K), 132 (72% K), 136 (56% F), 137 (52% K), 138 (50% K), 141 (62% F), 143 (53% F), 147 (42% F), 148 (46% F), 151 (67% K), 164 (74% F), 164 (81% F), 172 (65% F), 176 (94% F), 187 (51% F), 193 (99% F), 195 (54% F), 199 (70% F), 201 (88% F), 202 (100% F), 205 (95% F), 212 (78% F), 225 (99% F), 324 (85% F), 328 (83% F), 331 (83% F), 338 (100% F), 346 (82% F), 348 (100% F), 349 (100% F), 351 (84% F), 362 (81% F), 374 (99% F), 443 (100% F), 445 (100% F). In a polar crystal these are the transverse frequencies.", "The lowest frequency is too near zero to tell whether the crystal would distort, since for such a vibration a real one under 20 cm⁻¹ can't be told from an imaginary one.", "Each element's frequency in cm⁻¹, if one of its atoms moved in every primitive cell, all in step, with the other atoms held, as a root mean square over sites and directions: K 121, Gd 166 and F 236. The root mean square of all the frequencies at Γ, with the three acoustic ones as zero, is 201 cm⁻¹."], "on_the_method": {"caveats": ["The lowest frequency is too near zero to tell whether the crystal would distort, since for such a vibration a real one under 20 cm⁻¹ can't be told from an imaginary one."]}}, "run_times": {"this_calculation": ["VASP, AM05 forces in one displaced cell for Γ phonons, 30 runs (20 atoms, 24 k-points, spin-polarised): 5.1 to 9.4 min each on 16 vCPUs, summing to 3.5 h."]}}